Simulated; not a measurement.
{"formula": "Na3Cd2CoO6", "space_group": "C2/m", "property": "effective masses", "method": {"name": "r²SCAN+U without spin–orbit coupling or phonons, as the bare bands' conductivity masses, averaged over each edge's carriers at 300 K", "program": "The DFT code and BoltzTraP2 26.3.1"}, "notes": ["A carrier's mass is the harmonic mean over directions.", "The distance to the next band is the least at one k-point, among the states within 0.1 eV of the edge.", "The masses are averaged over magnetic domains.", "The moments are held in their order, which a real crystal may have lost at 300 K. Another order, even of nearly the same energy, can halve or double a heavy mass.", "These masses can depend strongly on the U, and with the same U two codes differed by a quarter in one of our tests. Real carriers in such a crystal may hop as small polarons, which are left out.", "The remaining notes are on the crystal's structure and ground state.", "In our tests on oxides, the gap in r²SCAN with a U missed measured ones by 0.5 eV on average, and was about as often too wide as too narrow.", "r²SCAN+U can choose the wrong magnetic order, or give one to a crystal that really has none."], "caution": "Some of these results are doubtful; see the notes after them.", "structure": {"cell": {"a": 5.619, "b": 9.472, "c": 5.665, "beta": 110.58}, "sites": [["Na", "2a", 0, 0, 0], ["Na", "4g", 0, 0.3359, 0], ["Cd", "4h", 0, 0.1683, 0.5], ["Co", "2d", 0, 0.5, 0.5], ["O", "4i", 0.2813, 0, 0.6954], ["O", "8j", 0.2085, 0.357, 0.7124]], "relaxed_in": "r²SCAN+U (U = 2.3 eV on Co)", "starting_structure": "a calculated one from the Alexandria database"}, "values": {"electron_mass_mₑ": 7.5, "electron_masses_by_direction_mₑ": {"along b": 4.2, "along a": 7.8, "normal to the ab plane": 28}, "electron_density_of_states_mass_mₑ": 10, "effective_density_of_conduction_states_at_300_K_per_cm3": 8.3e+20, "distance_to_the_next_conduction_band_of_its_spin_eV": 1.51, "hole_mass_mₑ": 4.2, "hole_masses_by_direction_mₑ": {"along b": 2.5, "at 7° from a": 5.0, "at 7° from the normal to the ab plane": 10}, "hole_density_of_states_mass_mₑ": 6.7, "effective_density_of_valence_states_at_300_K_per_cm3": 4.3e+20, "distance_to_the_next_valence_band_of_its_spin_eV": 0.0}, "ground_state": {"method": "r²SCAN+U", "program": "dft", "energy_above_hull_meV_per_atom": 66, "magnetic_order": "antiferromagnetic"}, "notes_on_the_results": {"notes": ["The gap of these bands, 0.12 eV, is well under HSE06's, 0.55, but HSE06 can overstate the gaps of such compounds, so either may be the nearer.", "The real crystal may be a metal, without these band edges.", "The magnetic cell is twice as large as the crystal's primitive cell. That folds the bands, so the next band can be the same one, brought from another wavevector."], "on_the_method": {"known_error": "We have no test on magnets or on bands as narrow as its electrons' and holes', whose masses depend strongly on the functional and the U, and whose real carriers often hop as small polarons."}}, "run_times": {"this_property": ["r²SCAN+U single point with band energies, 6 runs (24 atoms, 360 k-points, spin-polarised): from 2.0 min (bands at 265 k-points) to 4.1 min (bands at 320 k-points) on 16 vCPUs (Intel Xeon), summing to 17 min.", "BoltzTraP2, band interpolation and Boltzmann transport (24 atoms, 12 bands, 637 irreducible k-points): 13 s on 4 vCPUs (AMD EPYC).", "Together these used 4.4 vCPU-hours."]}}